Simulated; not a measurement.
{"formula": "Ru2Si", "space_group": "Pnma", "property": "Raman spectrum", "method": {"name": "harmonic modes at Γ, from force constants by perturbation theory in r²SCAN", "program": "The DFT code, with our own scripts for the modes and their symmetries", "known_error": "In our tests on 8 metals, half of 23 measured Raman lines were met within 2.1%, but three were 13 to 15% off."}, "notes": ["Only a few kinds of bond are examined in naming a mode's motion, so it may also stretch others.", "The lines' areas aren't calculated.", "The k-points can move a metal's low modes far: in our tests a denser mesh raised one by half in one metal, and made a large imaginary one real in another."], "caution": "Some of these results are doubtful; see the notes after them.", "values": {"lines_allowed_by_symmetry": 18, "strongest_line_cm-1": null, "strongest_line_percent_of_area": null, "strongest_line_efficiency_1e-9_per_cm_per_sr": null, "total_efficiency_1e-9_per_cm_per_sr": null, "lines": [{"frequency_cm-1": 109, "symmetry": "B3g", "kinetic_energy_and_motion": "Ru 84%, Si 16%"}, {"frequency_cm-1": 126, "symmetry": "Ag", "kinetic_energy_and_motion": "Ru 90%"}, {"frequency_cm-1": 142, "symmetry": "B2g", "kinetic_energy_and_motion": "Ru 67%, Si 33%"}, {"frequency_cm-1": 149, "symmetry": "B1g", "kinetic_energy_and_motion": "Ru 99%"}, {"frequency_cm-1": 149, "symmetry": "B2g", "kinetic_energy_and_motion": "Ru 98%"}, {"frequency_cm-1": 167, "symmetry": "B1g", "kinetic_energy_and_motion": "Ru 78%, Si 22%"}, {"frequency_cm-1": 179, "symmetry": "Ag", "kinetic_energy_and_motion": "Ru 100%"}, {"frequency_cm-1": 185, "symmetry": "Ag", "kinetic_energy_and_motion": "Ru 52%, Si 48%"}, {"frequency_cm-1": 195, "symmetry": "Ag", "kinetic_energy_and_motion": "Ru 94%"}, {"frequency_cm-1": 195, "symmetry": "B2g", "kinetic_energy_and_motion": "Ru 97%"}, {"frequency_cm-1": 207, "symmetry": "B3g", "kinetic_energy_and_motion": "Ru 97%"}, {"frequency_cm-1": 254, "symmetry": "B2g", "kinetic_energy_and_motion": "Ru 89%"}, {"frequency_cm-1": 296, "symmetry": "Ag", "kinetic_energy_and_motion": "Si 52%, Ru 48%; stretches Ru–Si"}, {"frequency_cm-1": 305, "symmetry": "B2g", "kinetic_energy_and_motion": "Si 67%, Ru 33%; stretches Ru–Si"}, {"frequency_cm-1": 349, "symmetry": "B2g", "kinetic_energy_and_motion": "Si 84%, Ru 16%; stretches Ru–Si"}, {"frequency_cm-1": 355, "symmetry": "Ag", "kinetic_energy_and_motion": "Si 85%, Ru 15%; stretches Ru–Si"}, {"frequency_cm-1": 379, "symmetry": "B1g", "kinetic_energy_and_motion": "Si 77%, Ru 23%; stretches Ru–Si"}, {"frequency_cm-1": 389, "symmetry": "B3g", "kinetic_energy_and_motion": "Si 82%, Ru 18%; stretches Ru–Si"}], "optical_modes_by_where_symmetry_allows_them": {"Raman": "6Ag + 3B1g + 6B2g + 3B3g", "infrared": "5B1u + 2B2u + 5B3u", "neither Raman nor infrared": "3Au"}}, "structure": {"cell": {"a": 5.262, "b": 4.004, "c": 7.395}, "sites": [["Ru", "4c", 0.0142, 0.25, 0.2124], ["Ru", "4c", 0.1671, 0.25, 0.5651], ["Si", "4c", 0.2001, 0.25, 0.9022]], "relaxed_in": "r²SCAN", "starting_structure": "a calculated one from the Materials Project"}, "ground_state": {"method": "r²SCAN", "program": "dft", "energy_above_hull_meV_per_atom": 39, "magnetic_order": "none"}, "notes_on_the_results": {"notes": ["In r²SCAN the crystal has no gap, so any laser would be in resonance.", "A separate calculation of its harmonic spectrum, by frozen waves, found no imaginary mode at its own wavevectors."]}, "run_times": {"this_property": ["r²SCAN DFPT Γ-point phonons with their ground state (12 atoms, 560 k-points): 17 min on 16 vCPUs (AMD EPYC)."]}}